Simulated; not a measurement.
{"property": "capture of carriers at a defect's level", "host": "bixbyite Sc₂O₃", "formula": "Sc2O3", "space_group": "Ia-3", "defect": "an interstitial H", "symbol": "H_i", "level": "(+1/0)", "series": ["Capture at the levels of H_i in bixbyite Sc₂O₃", "Capture at the (+1/0) level of H_i in bixbyite Sc₂O₃, alone and with a neighbouring defect", "Capture at the (+1/0) level of interstitials in bixbyite Sc₂O₃", "Capture at the (+1/0) level of interstitial H, in several hosts"], "method": "Every value is calculated by DFT, and not measured, in our plane-wave PAW DFT code. Each is under its method's name: the screened hybrid HSE06; DD-r²SCAN, which is r²SCAN with a share of 1/ε∞ = 0.235 of unscreened exact exchange; the middle-range hybrid HISS; or plain r²SCAN, whose gap is too narrow. The cell has 160 sites, on r²SCAN's lattice, with one mean-value k-point and smooth cutoffs centred on 510 eV (HSE06 and HISS) and 540 eV (DD-r²SCAN and r²SCAN). Each charge's start came from a search of many sites, shapes and spins in r²SCAN and HSE06, on an earlier build. HSE06 relaxed those starts. To find two states that a downhill path joins, one charge's structure is then given the other charge and relaxed. Each method relaxed both states at those spins, and followed each along the line through the minima, with closed shells kept unpolarised. Lower electronic states were searched for at both minima's structures, and not at the other points. The points take a looser SCF tolerance than the default, which moved a test's energy by under 0.2 meV. Where the carrier leaves its orbital on the defect, the difference of the two curves is extended as a straight line. Levels have Kumagai and Oba's correction (Phys. Rev. B 89, 195205), and count from that method's own band edges. The ions beyond the cell are added, as a second vibration that a point charge displaces, to the relaxation energies, Huang–Rhys factors, light, barriers and cross-sections. Cross-sections follow Alkauskas, Yan and Van de Walle (Phys. Rev. B 90, 075202), on each method's anharmonic curves. All take HSE06's electron–phonon coupling with the bands within 26 meV of the edge, uncorrected for the cell's charge, and a point charge's Sommerfeld factor at HSE06's harmonic mean mass. That analysis is by our own code. There is no spin–orbit coupling, dispersion term, vibrational entropy or narrowing of the gap by vibrations.", "lab_check": {"result": "This kind missed most of the marks that were set before it was compared with measurements. Only its levels passed. The figures are HSE06's, mostly for Si, Ge and GaN, and no gate oxide or silicon nitride was checked.", "levels": "Passed in HSE06 and DD-r²SCAN, and missed in the other two. 55 of 57 were found, and missed by 0.13 eV on average (10% of the gap), and by up to 0.67. DD-r²SCAN's missed by 0.13, HISS's by 0.18 and r²SCAN's by 0.28. Differences within a host missed by 0.14 eV, which is 90% of their mean size, though those over 0.2 eV had the right sign in 93% of pairs. The only three in oxides (Ga₂O₃ and ZnO) were all about 0.4 eV too shallow (34 to 71% of their depth). HSE06's gaps of GaN and AlN are 8% too narrow, and the other hybrids' 5 to 16% too wide. Oxides' gaps may be further off.", "relaxation_energies": "Missed. 20 were too large by 0.17 eV on average (53% of the measured mean), as an offset and not a factor, and the other hybrids' were larger still. In GaN about 0.07 eV of that comes from how the measured ones are defined. Changes within a host were good to 28%, and those over 0.1 eV had the right sign in 96% of pairs. Ten phonon energies were 37% too low, largely as they leave out the ions beyond the cell.", "light": "Missed. All 16 energies were too low, by 0.45 eV on average (17%; DD-r²SCAN's missed by 12% and HISS's by 11%) and by up to 1.3 in ZnO, though changes over 0.2 eV within a host all had the right sign. Ten widths in GaN were within 11% on average, but their order was unreliable.", "cross_sections": "Missed badly. 30 of 44 got a value. The 16 that release under three times their relaxation energy were off by a median factor of 10, and by up to 10⁵. The other 14 were off by a median factor of about 6,000, and by up to 10¹⁰ or more, nearly all too low, as were all 7 at attractive centres.", "barriers": "Missed. The cross-sections' own had a value for only 11, which missed by 0.02 eV on average, or as much as their size. Of the 16 classical barriers on the curves, 8 were under 0.1 eV, and the rest were 0.12 to 2.3 eV. So a high barrier or a small cross-section here doesn't show that the real capture is slow."}, "known_error": "A random sample, of 69 levels of 25 defects, was repeated in HSE06 in a cell about twice as large, at one k-point. In gaps over 2 eV the levels moved by 0.3% of the gap on average, the relaxation energies by 1.5% of their mean and the barriers by 5% of theirs. In narrower gaps those were 1.3%, 7% and 27%, the last mostly in a few cases. Cross-sections typically moved under twofold, but at worst by over 10⁵ (in Ge). By the later, fuller set of those repeats, about one in nine distances between the minima, and one in seven Huang–Rhys factors, moved by 10% or more. Searching 26 crossings in all coordinates changed their barriers by about 20% of their mean, and lowered 5 by over 0.1 eV. In a small cell, VASP's HSE06 repeated 172 sums of the two relaxation energies to 0.3% of their mean in the wider gaps, and to 0.5% in the narrower. In one more it ended in another electronic state, and was 55% higher. A barrier that rests on an extended curve is rough. Searching 61 defects again, with three times the random moves, found a lower state at 7 of their 183 stable charges (4%).", "definitions": "Q is the mass-weighted distance along the straight line from the higher charge's minimum (x = 0) to the lower's (x = 1). A charge's relaxation energy is its energy at the other's structure above its own minimum. Its phonon energy is from the cell's curvature along Q about that minimum, and its Huang–Rhys factor counts the phonons in its relaxation. A barrier on the curves is the least classical energy at which the two states meet, with the carrier at its band's edge. Tunnelling or a crossing off the line can make a real activation energy far lower, and a repulsive centre's field adds to it. Marcus's is (released − λ)²/4λ, for the mean relaxation energy λ, where the two are within twofold. A capture is inverted if it releases more than the final charge's relaxation energy. Light's energies are vertical ones, between the level and that band's edge. They're given where they lie in the gap and both charges keep the carrier on the defect, and don't show that it glows. A width is at half height, for a Gaussian. It takes one vibration along the line for all those in the cell, and so is narrower than they would give wherever soft and stiff ones both take part. A cross-section is for direct capture by many phonons alone, into one final structure, and is the coefficient over √(3kT/m), with the density-of-states mass. It leaves out capture through excited or hydrogen-like states, other vibrations, Auger capture and light, so a real one can be far larger. The carrier is taken to be in its band, though many oxides trap holes by themselves. A host's atom between the sites, with an empty site beside it, has sometimes just swung aside by about 1 Å, with its bonds whole. A small v is a vacancy.", "notes_with_values_in_HSE06_unless_they_name_another_method": ["Some of these results are doubtful; see the notes after them."], "band_gap_eV": {"HSE06": 5.71, "DD-r²SCAN": 6.71, "HISS": 6.65, "r²SCAN": 4.44}, "level_above_valence_band_eV": {"HSE06": 5.4, "DD-r²SCAN": 5.84, "HISS": 6.08, "r²SCAN": 4.4}, "distance_between_the_minima_u½Å": {"HSE06": 2.86, "DD-r²SCAN": 2.83, "HISS": 2.84, "r²SCAN": 2.85}, "longest_move_of_an_atom_Å": {"HSE06": 1.83, "DD-r²SCAN": 1.84, "HISS": 1.83, "r²SCAN": 1.83}, "part_of_each_relaxation_energy_from_ions_beyond_the_cell_eV": 0.29, "states": [{"charge": 1, "net_spin_μB": 0, "structure_in_HSE06": "One H lies between the sites, with 1 O at 0.99 Å.", "relaxation_energy_eV": {"HSE06": 5.08, "DD-r²SCAN": 5.28, "HISS": 5.67, "r²SCAN": 4.46}, "phonon_energy_meV": {"HSE06": 98, "DD-r²SCAN": 99, "HISS": 101, "r²SCAN": 95}, "Huang_Rhys_factor": {"HSE06": 52.0, "DD-r²SCAN": 54.0, "HISS": 57.0, "r²SCAN": 47.0}}, {"charge": 0, "net_spin_μB": 1, "structure_in_HSE06": "One H lies between the sites, with 6 O at 2.26 to 2.33 Å and 4 Sc at 2.27 to 2.33 Å.", "relaxation_is_a_rough_one_from_an_extended_curve_in": "HSE06, DD-r²SCAN, HISS and r²SCAN", "relaxation_energy_eV": {"HSE06": 3.5, "DD-r²SCAN": 3.92, "HISS": 4.09, "r²SCAN": 3.18}, "phonon_energy_meV": {"HSE06": 66, "DD-r²SCAN": 69, "HISS": 69, "r²SCAN": 68}, "Huang_Rhys_factor": {"HSE06": 52.0, "DD-r²SCAN": 56.0, "HISS": 59.0, "r²SCAN": 46.0}}], "electron_capture": {"reaction": "H_i(+1) + e⁻ → H_i(0)", "centre": "attractive", "energy_released_eV": {"HSE06": 0.31, "DD-r²SCAN": 0.87, "HISS": 0.57, "r²SCAN": 0.03}, "barrier_rests_on_an_extended_curve_in": "HSE06, DD-r²SCAN, HISS and r²SCAN", "Marcus's_barrier_eV": {"HSE06": 0.92, "DD-r²SCAN": 0.75, "HISS": 0.95, "r²SCAN": 0.94}, "absorbed_light_that_frees_the_carrier_eV": {"HSE06": 5.39, "DD-r²SCAN": 6.15, "HISS": 6.24}, "doubts_on_the_cross_section": "The coupling along the line is very weak, as it is where symmetry forbids it, so other vibrations, or a band just past the edge, may carry the capture. An attractive centre often captures much faster through its hydrogen-like states.", "direct_multiphonon_cross_section_at_300_K_cm²": {"HSE06": "under 1e-24", "DD-r²SCAN": "under 1e-24", "HISS": "under 1e-24", "r²SCAN": "under 1e-24"}, "in_HSE06": {"coupling_eV_per_u½Å": 0.0031, "coupling_taken_at": "H_i(0)", "Sommerfeld_factor_at_300_K": 11.0}}, "hole_capture": {"reaction": "H_i(0) + h⁺ → H_i(+1)", "centre": "neutral", "energy_released_eV": {"HSE06": 5.4, "DD-r²SCAN": 5.84, "HISS": 6.08, "r²SCAN": 4.4}, "barrier_on_the_curves_eV": {"HSE06": 0.08, "DD-r²SCAN": "not found, as the level stops moving", "HISS": "not found, as the level stops moving", "r²SCAN": 0.0}, "Marcus's_barrier_eV": {"HSE06": 0.07, "DD-r²SCAN": 0.08, "HISS": 0.07, "r²SCAN": 0.02}, "emitted_light_eV": {"HSE06": 0.32, "DD-r²SCAN": 0.56, "HISS": 0.42}, "no_cross_section": "No usable electron–phonon coupling was obtained."}, "agreement_between_methods": {"the_level_lies": {"in the gap's upper half": "HSE06, DD-r²SCAN, HISS and r²SCAN"}, "the_lower_barrier_on_the_curves_is": {"the hole's": "HSE06 and r²SCAN"}, "the_electron's_capture_is": {"not inverted": "HSE06, DD-r²SCAN, HISS and r²SCAN"}, "the_hole's_capture_is": {"inverted": "HSE06, DD-r²SCAN and HISS", "not inverted": "r²SCAN"}, "range_of_λ_among_the_hybrids_as_percent_of_its_mean": 13}, "atoms_in_HSE06": {"orbital_that_takes_the_carrier": "By Löwdin's projections at x = 0.5 and one k-point, which can make like atoms differ, it has 32% on H1 (mostly s), 19% on O1 (mostly p), 9% on O2 (mostly p) and 7% on Sc1 (mostly d), and 1% on the half of the atoms that is furthest from the defect.", "bonds_and_near_distances_that_change_most_Å_from_+1_to_0": ["Sc6–H1 4.077 → 2.272", "O1–H1 0.992 → 2.256", "Sc4–H1 2.841 → 2.334", "Sc5–O1 2.447 → 2.142", "Sc3–H1 2.535 → 2.272", "Sc2–O1 2.235 → 2.096"], "columns": "atom | place at x = 0, in Å from the defect's middle | move to x = 1, in Å | moments at x = 0 and 1, in μB | Bader charges likewise", "nearest_atoms": ["H1 | 0.00 0.00 0.00 | 0.50 1.16 -1.32 | 0.00 0.40 | 0.61 -0.11", "O1 | 0.34 0.63 0.69 | 0.10 0.10 0.20 | 0.00 0.07 | -1.41 -1.40", "O2 | 0.43 -1.08 -1.22 | 0.01 -0.08 -0.06 | 0.00 0.05 | -1.44 -1.41", "Sc1 | 2.12 -0.23 -0.27 | -0.16 0.04 0.04 | 0.00 0.04 | 2.12 2.14", "Sc2 | -0.94 -0.20 2.33 | 0.08 0.01 -0.07 | 0.00 0.01 | 2.15 2.15", "Sc3 | -0.94 2.35 0.11 | 0.09 -0.09 0.03 | 0.00 0.04 | 2.14 2.14", "O3 | -1.80 1.19 -1.38 | -0.03 0.01 0.00 | 0.00 0.05 | -1.43 -1.41", "O4 | -1.79 -1.56 0.96 | -0.01 -0.02 -0.01 | 0.00 0.00 | -1.43 -1.43", "Sc4 | -0.87 -0.19 -2.70 | 0.02 0.01 0.03 | 0.00 0.04 | 2.15 2.15", "O5 | 2.71 1.10 -1.76 | 0.01 0.01 0.00 | 0.00 0.07 | -1.43 -1.40", "Sc5 | 1.65 1.95 2.28 | -0.05 -0.04 -0.03 | 0.00 0.00 | 2.15 2.14", "O6 | 0.07 3.34 -1.39 | -0.01 0.03 0.01 | 0.00 0.07 | -1.43 -1.41", "O7 | 0.53 1.10 -3.61 | 0.01 0.01 -0.03 | 0.00 0.05 | -1.43 -1.41", "Sc6 | 1.60 2.62 -2.69 | -0.01 0.00 0.01 | 0.00 0.04 | 2.15 2.14"]}, "curves_in_HSE06": {"columns": "x | Q in u½Å | the cell's energy in eV above its own minimum, of H_i(+1) | of H_i(0). Brackets mark a point that the curve leaves out, as one charge's electrons are changing their state there or before it, and a dash one that wasn't obtained.", "points": ["-0.51 | -1.47 | 2.549 | (2.715)", "-0.40 | -1.14 | 1.443 | (1.754)", "-0.28 | -0.80 | 0.623 | (0.937)", "-0.12 | -0.34 | 0.095 | (0.410)", "0.00 | 0.00 | 0.000 | (0.313)", "0.10 | 0.29 | 0.093 | (0.403)", "0.20 | 0.57 | 0.427 | (0.730)", "0.30 | 0.86 | 1.017 | (1.033)", "0.40 | 1.14 | 1.782 | 0.926", "0.50 | 1.43 | 2.596 | 0.678", "0.60 | 1.72 | 3.345 | 0.429", "0.70 | 2.00 | 3.952 | 0.239", "0.80 | 2.29 | 4.383 | 0.110", "0.90 | 2.57 | 4.649 | 0.031", "1.00 | 2.86 | 4.795 | 0.000", "1.16 | 3.33 | 4.966 | 0.132", "1.33 | 3.80 | 5.483 | 0.742", "1.42 | 4.05 | 6.172 | 1.470", "1.51 | 4.31 | (7.371) | 2.677"]}, "host_crystal": {"primitive_cell_Å": ["4.9169 4.9169 4.9169", "4.9169 -4.9169 -4.9169", "-4.9169 4.9169 -4.9169"], "supercell_matrix": [[1, 2, 1], [-2, -1, -1], [-1, 0, 1]], "nearest_image_Å": 13.9, "means_over_directions_in_r²SCAN": {"optical_permittivity": 4.26, "static_permittivity": 15.6, "mean_longitudinal_optical_phonon_meV": 87}, "masses_of_one_band_and_valley_in_HSE06": {"electron": {"density_of_states": 1.1, "harmonic_mean": 1.1}, "hole": {"density_of_states": 6.8, "harmonic_mean": 1.6}}}, "notes_on_the_results": {"notes_with_values_in_HSE06_unless_they_name_another_method": ["H_i(0) is never the lowest charge (a negative U), by at least 1.60 eV: +1 and -1 are equal at 3.79 eV from the valence band's edge.", "When the lowest H_i(+1) was given an electron, a carrier stayed spread over the cell as it relaxed.", "In HSE06, DD-r²SCAN and HISS the carrier changes its orbital on the defect between the minima. The curves keep to one orbital, so barriers beyond that change are less sure.", "In HSE06, DD-r²SCAN, HISS and r²SCAN an atom moves by over 0.6 Å, so one straight vibration describes the change only roughly.", "In DD-r²SCAN and HISS the level stops moving along the line before it reaches the valence band. An excited state, which an extended curve may follow, or other motions could still take it there, so this doesn't show that holes are captured slowly."]}, "run_times": ["HSE06 relaxation and search for lower electronic states in our DFT code, 4 runs (161 atoms): 22 to 51 s each on one H100.", "HSE06 in our DFT code: both charges' relaxations, the points of both curves, and the searches for lower electronic states (161 atoms): 255 s on one H100.", "HSE06 relaxation of the perfect supercell, and band edges in the primitive cell, in our DFT code (160 atoms): 14 s on one H100.", "HSE06 electron–phonon couplings with the band edges in our DFT code (161 atoms): 105 s on one H100.", "DD-r²SCAN in our DFT code: both charges' relaxations, the points of both curves, and the searches for lower electronic states (161 atoms): 387 s on one H100.", "DD-r²SCAN relaxation of the perfect supercell, and band edges in the primitive cell, in our DFT code (160 atoms): 17 s on one H100.", "HISS in our DFT code: both charges' relaxations, the points of both curves, and the searches for lower electronic states (161 atoms): 334 s on one H100.", "HISS relaxation of the perfect supercell, and band edges in the primitive cell, in our DFT code (160 atoms): 27 s on one H100.", "r²SCAN in our DFT code: both charges' relaxations, the points of both curves, and the searches for lower electronic states (161 atoms): 1,429 s on 32 vCPUs (AMD EPYC 9755).", "r²SCAN relaxation of the perfect supercell, and band edges in the primitive cell, in our DFT code (160 atoms): 42 s on 32 vCPUs (AMD EPYC)."]}